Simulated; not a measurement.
{"formula": "La3CuGeSe7", "space_group": "P6_3", "property": "relaxed structure and ground state", "method": {"name": "r²SCAN0", "program": "dft", "in_general": "The crystal is relaxed with density functional theory in a plane-wave PAW code, using r²SCAN0, a hybrid of r²SCAN with a quarter of exact exchange, with spin. DFT starts from a learned potential's guess (PET-MAD or PET-OMat) where that lies near the starting structure, and from the starting structure too where the guess goes far. A few collinear magnetic orders are tried wherever a moment survives, and the relaxation keeps the starting symmetry unless such an order lowers it. All this is at 0 K, for perfectly ordered crystals, without zero-point energy, spin–orbit coupling, a Hubbard U or long-range dispersion forces. Here r²SCAN relaxes each crystal first and searches its magnetic orders. r²SCAN0 then relaxes it again on a coarser k-mesh, and its energy is corrected to the usual mesh by the change that r²SCAN shows between the two. In HSE06, where we tested it, that leaves an error of about 2 meV per atom in an insulator, and up to 20 in a metal. Where both functionals give a crystal no moments and a gap of over 0.15 eV, and r²SCAN shows that the coarser mesh displaces its structure, that is corrected in the same way.", "caveats": ["Here k is in the reciprocal axes of the conventional cell. r²SCAN0 is meant for wide gaps. In our tests, those that it put under 5 eV were 0.8 eV too wide on average."]}, "structure": {"cell": {"a": 10.769, "c": 6.166}, "sites": [["La", "6c", 0.1281, 0.3556, 0], ["Cu", "2a", 0, 0, 0.0292], ["Ge", "2b", "1/3", "2/3", 0.4139], ["Se", "2b", "1/3", "2/3", 0.7886], ["Se", "6c", 0.0909, 0.2522, 0.5174], ["Se", "6c", 0.1042, 0.5829, 0.2632]], "relaxed_in": "r²SCAN0", "starting_structure": "a measured one from the Crystallography Open Database", "before_relaxation": {"space_group": "P6_3", "cell": {"a": 10.725, "c": 6.133}, "sites": [["La", "6c", 0.1296, 0.3563, 0], ["Cu", "2a", 0, 0, 0.0308], ["Ge", "2b", "1/3", "2/3", 0.4151], ["Se", "2b", "1/3", "2/3", 0.794], ["Se", "6c", 0.0925, 0.2543, 0.5158], ["Se", "6c", 0.1014, 0.5807, 0.2646]]}}, "values": {"volume_Å3_per_atom": 25.8, "density_g_per_cm3": 5.93, "formation_energy_eV_per_atom": -1.787, "band_gap_eV": 3.16, "least_direct_gap_eV": 3.23, "magnetic_order": "none"}, "measured": ["Measured at an unlisted temperature: a = 10.725 Å and c = 6.133 Å (Journal of Alloys and Compounds 335, 5, 2002; COD 1531982). The relaxed volume is 1.4% larger. In the measured cell, the relaxed fractional coordinates put every atom within 0.03 Å of its measured place."], "notes_on_the_results": {"notes": ["Relaxed La₃CuGeSe₇: space group P6_3, 24 atoms in the primitive cell, 25.80 Å³ per atom, 5.93 g/cm³", "Neighbours: La has 8 Se at 2.99 to 3.34 Å and 1 Cu at 3.36 Å. Cu has 3 Se at 2.38 Å, 2 Cu at 3.08 Å and 3 La at 3.36 Å [CuSe₃ trigonal plane]. Ge has 4 Se (1 at 2.31 and 3 at 2.35 Å) [GeSe₄ tetrahedron, angles 105 to 113°]. Se1 has 1 Ge at 2.31 Å and 3 La at 3.22 Å. Se2 has 1 Cu at 2.38 Å and 4 La at 2.99 to 3.34 Å. Se3 has 1 Ge at 2.35 Å and 3 La (1 at 3.05, 1 at 3.15 and 1 at 3.24 Å). The shortest La–Ge distance is 3.90 Å.", "Formation energy: −1.787 eV per atom, from double hcp La (space group P6_3/mmc), fcc Cu (space group Fm-3m), Ge (space group Fd-3m) and trigonal Se (space group P3_121).", "Magnetism: no moments.", "r²SCAN had relaxed the crystal to 25.97 Å³ per atom.", "Band gap (r²SCAN0): 3.16 eV, indirect, from a point near k = (0, 0, 0.14) to a point near k = (0, 0, 0.36). At their nearest, the two edges' k-points lie 0.22 Å⁻¹ apart. The least direct gap is 3.23 eV, at a point near k = (0, 0, 0.33). On this structure r²SCAN's gap is 1.66 eV, and its least direct gap is 1.70 eV. Here k is in the reciprocal axes of the conventional cell. r²SCAN0 is meant for wide gaps. In our tests, those that it put under 5 eV were 0.8 eV too wide on average."]}, "run_times": {"this_calculation": ["The learned potential PET-MAD, first guess at the structure, which DFT may not use (24 atoms): 16 s on 4 vCPUs (Intel Xeon).", "r²SCAN single point, 2 runs (24 atoms): 17 s (96 k-points) and 29 s (36 k-points, spin-polarised) on 16 vCPUs.", "r²SCAN single point, 2 runs (24 atoms): 39 s (12 k-points) and 51 s (96 k-points) on 4 vCPUs.", "r²SCAN relaxation (24 atoms, 36 k-points, 5 steps): 17 s on 16 vCPUs (AMD EPYC 9R45).", "r²SCAN0 relaxation (24 atoms, 12 k-points, 5 steps): 1.7 min on 16 vCPUs (AMD EPYC).", "r²SCAN single point with band energies, 2 runs (24 atoms, 36 k-points): 23 s (bands at 18 k-points) and 46 s (bands at 38 k-points) on 16 vCPUs.", "r²SCAN0 single point with band energies (24 atoms, 36 k-points, bands at 5 k-points): 92 s on 32 vCPUs (AMD EPYC).", "Together these used 2.0 vCPU-hours."]}}